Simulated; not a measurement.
{"formula": "K4CuAgSb2", "space_group": "C2/m", "property": "effective masses", "method": {"name": "r²SCAN+rVV10 without spin–orbit coupling or phonons, as the bare bands' conductivity masses, averaged over each edge's carriers at 300 K", "program": "The DFT code and BoltzTraP2 26.3.1", "known_error": "In our tests against HSE06 with spin–orbit coupling, r²SCAN's mean masses were 8% off for the electrons of 12 semiconductors and 13% off for the holes of nine, which were mostly too light."}, "notes": ["A carrier's mass is the harmonic mean over directions.", "The distance to the next band is the least at one k-point, among the states within 0.1 eV of the edge.", "Spin–orbit coupling on its heavy atoms can change the masses markedly.", "Coordinates of k are in the reciprocal axes of the conventional cell.", "The remaining notes are on the crystal's structure and ground state.", "The gap in r²SCAN+rVV10 is typically 20 to 30% too narrow, by our tests."], "structure": {"cell": {"a": 8.104, "b": 10.415, "c": 6.156, "beta": 91.94}, "sites": [["K", "8j", 0.1491, 0.3294, 0.251], ["Cu", "2a", 0, 0, 0], ["Ag", "2c", 0, 0, 0.5], ["Sb", "4i", 0.2573, 0, 0.2369]], "relaxed_in": "r²SCAN+rVV10", "starting_structure": "a calculated one from the Open Quantum Materials Database"}, "values": {"electron_mass_mₑ": 0.42, "electron_masses_by_direction_mₑ": {"at 2° from c": 0.21, "along b": 0.78, "at 2° from the normal to the bc plane": 0.93}, "electron_density_of_states_mass_mₑ": 0.51, "effective_density_of_conduction_states_at_300_K_per_cm3": 9.2e+18, "conduction_bottom_at": "Γ", "distance_to_the_next_conduction_band_eV": 0.27, "hole_mass_mₑ": 2.0, "hole_masses_by_direction_mₑ": {"at 18° from [101]": 1.6, "along b": 2.0, "at 3° from [10−1]": 2.5}, "hole_density_of_states_mass_mₑ": 1.9, "effective_density_of_valence_states_at_300_K_per_cm3": 6.3e+19, "valence_top_at": "zone-boundary point k = (0, 1, 0)", "distance_to_the_next_valence_band_eV": 0.31}, "ground_state": {"method": "r²SCAN+rVV10", "program": "dft", "energy_above_hull_meV_per_atom": 16, "magnetic_order": "none"}, "run_times": {"this_property": ["r²SCAN+rVV10 single point with band energies (8 atoms, 36 k-points, bands at 63 k-points): 21 s on 4 vCPUs (Intel Xeon).", "r²SCAN+rVV10 single point with band energies, 5 runs (8 atoms, 36 k-points): from 9 s (bands at 74 k-points) to 13 s (bands at 320 k-points) on 16 vCPUs (AMD EPYC), summing to 57 s.", "BoltzTraP2, band interpolation and Boltzmann transport (8 atoms, 6 bands, 651 irreducible k-points): 30 s on 4 vCPUs (AMD EPYC).", "Together these used 19 vCPU-minutes."]}}